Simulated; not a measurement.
{"formula": "TlBi2Cl7", "space_group": "P-1", "property": "refractive index and optical absorption", "method": {"name": "r²SCAN+rVV10 by independent particles, moved to HSE06's gap, without excitons, local fields, phonons or spin–orbit coupling", "program": "dft", "known_error": "In our tests on 54 crystals with direct gaps over 1.2 eV, it missed the refractive index measured below the gap by 3% on average, while Abbe numbers were about a quarter too high, and absorption near the edge was often only half the measured."}, "notes": ["If p, d or f levels of Tl and Bi form a band edge, spin–orbit coupling mixes them, which can brighten a weak or forbidden transition, though not one that parity forbids, and can shrink the spread between polarisations.", "The onsets share the error of HSE06's gap. In our tests on ten halides of Tl or Pb, HSE06 without spin–orbit coupling missed the measured gap by 0.3 eV on average, either way.", "In our tests on five halides of Tl or Pb, HSE06's gap with the coupling was 0.4 to 1.0 eV narrower than the measured one.", "Coordinates of k are in the reciprocal axes of the conventional cell.", "The remaining notes are on the crystal's structure and ground state.", "Without spin–orbit coupling, the gap in r²SCAN+rVV10 of a compound of Pb, Bi or Po can be far wider than the real one, as it is in PbTe and Bi₂Te₃.", "With spin–orbit coupling a gap in r²SCAN+rVV10 is usually too narrow, so it needn't be nearer the real one than the gap without."], "caution": "Some of these results are doubtful; see the notes after them.", "structure": {"cell": {"a": 6.844, "b": 8.696, "c": 10.667, "alpha": 75.38, "beta": 72.25, "gamma": 73.34}, "sites": [["Tl", "2i", 0.0748, 0.165, 0.128], ["Bi", "2i", 0.318, 0.6292, 0.1637], ["Bi", "2i", 0.4215, 0.2538, 0.53], ["Cl", "2i", 0.0874, 0.2463, 0.8026], ["Cl", "2i", 0.1738, 0.3479, 0.3612], ["Cl", "2i", 0.2556, 0.4893, 0.9865], ["Cl", "2i", 0.2775, 0.8497, 0.326], ["Cl", "2i", 0.3027, 0.9467, 0.6231], ["Cl", "2i", 0.3595, 0.8708, 0.969], ["Cl", "2i", 0.3527, 0.5462, 0.6485]], "relaxed_in": "r²SCAN+rVV10", "starting_structure": "a calculated one from the Materials Project"}, "values": {"refractive_index_at_long_wavelengths": 2.12, "electronic_permittivity": 4.48, "refractive_index_at_589_nm": 2.2, "refractive_index_at_589_nm_by_polarisation": {"at 11° from a": 2.18, "at 9° from b": 2.2, "nearly perpendicular to the ab plane": 2.21}, "birefringence_at_long_wavelengths": 0.033, "birefringence_at_589_nm": 0.036, "abbe_number": 19, "onset_of_direct_absorption_at_1_per_μm_eV": 4.36, "onset_above_band_gap_eV": 0.25, "onset_of_direct_absorption_at_10_per_μm_eV": 4.57, "direct_absorption_at_589_nm_per_μm": 0, "efficiency_of_an_ideal_solar_cell_0.5_μm_thick_by_direct_absorption_percent": 0.0}, "ground_state": {"method": "r²SCAN+rVV10", "program": "dft", "energy_above_hull_meV_per_atom": 0, "magnetic_order": "none"}, "notes_on_the_results": {"notes": ["Every transition is moved up by 0.57 eV, which makes the least direct gap 4.33 eV, as in HSE06. The band gap in HSE06 is 4.11 eV, and without phonons nothing is absorbed between the two.", "The transition across r²SCAN+rVV10's least direct gap, at a point near k = (0.46, −0.18, 0.11), is weak: its Kane energy 2|p|²/m is 0.10 eV, as a mean over polarisations. The first transition at that point whose mean Kane energy is 1 eV or more lies 0.61 eV higher.", "Some polarisation reaches 1 per μm at 4.33 eV, and at 4.48 eV all of them do, a spread of 0.15 eV. The first polarisation lies at 52° from a and the last at 4° from b, 88° apart.", "Up to 11 eV, the mean ε₂, smoothed by 0.1 eV, has a peak of 9.1 at 6.0 eV.", "Spin–orbit coupling, which is left out, narrows the least direct gap by 0.92 eV, and may move the onsets by as much."]}, "run_times": {"this_property": ["HSE06 single point with band energies (20 atoms, 12 k-points, bands at 7 k-points): 37 s on 16 vCPUs (AMD EPYC).", "r²SCAN+rVV10 single point with independent-particle optics, 2 runs (20 atoms, 36 k-points): 27 s (1 k-point for the optics, 49 empty bands) and 5.0 min (101 empty bands, k·p interpolation between the k-points) on 16 vCPUs (AMD EPYC).", "Together these used 97 vCPU-minutes."]}}